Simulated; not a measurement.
{"formula": "KCl", "space_group": "Fm-3m", "property": "relaxed structure and ground state", "method": {"name": "r²SCAN", "program": "VASP 6.6.1", "in_general": "The crystal is relaxed with density functional theory in VASP, a plane-wave PAW code, using r²SCAN, a meta-GGA functional, with spin. DFT starts from a learned potential's guess (PET-MAD or PET-OMat) where that lies near the starting structure, and from the starting structure too where the guess goes far. A few collinear magnetic orders are tried wherever a moment survives, and the relaxation keeps the starting symmetry unless such an order lowers it. All this is at 0 K, for perfectly ordered crystals, without zero-point energy, spin–orbit coupling, a Hubbard U or long-range dispersion forces. VASP gives the energies, forces and stresses, and our own optimiser moves the atoms and the cell, with the stress corrected for the finite cutoff."}, "structure": {"cell": {"a": 6.289}, "sites": [["K", "4a", 0, 0, 0], ["Cl", "4b", 0.5, 0.5, 0.5]], "relaxed_in": "r²SCAN", "starting_structure": "a measured one from the Crystallography Open Database", "before_relaxation": {"space_group": "Fm-3m", "cell": {"a": 6.288}, "sites": [["K", "4a", 0, 0, 0], ["Cl", "4b", 0.5, 0.5, 0.5]]}}, "values": {"volume_Å3_per_atom": 31.09, "density_g_per_cm3": 1.99, "formation_energy_eV_per_atom": -2.235, "cohesive_energy_eV_per_atom": 3.3, "band_gap_eV": 5.84, "least_direct_gap_eV": 5.84, "magnetic_order": "none"}, "measured": ["Measured at 298 K: a = 6.288 Å (Walker et al., American Mineralogist 89, 204, 2004; COD 9003112). The relaxed volume is 0.1% larger."], "notes_on_the_results": {"notes": ["Relaxed KCl: space group Fm-3m, 2 atoms in the primitive cell, 31.09 Å³ per atom, 1.99 g/cm³", "Neighbours: K has 6 Cl at 3.14 Å [KCl₆ octahedron]. Cl has 6 K at 3.14 Å.", "Formation energy: −2.235 eV per atom, from bcc K (space group Im-3m) and Cl₂ molecules.", "Magnetism: no moments survive from a start with parallel spins.", "Band gap (r²SCAN): 5.84 eV, direct, at Γ."]}, "run_times": {"this_calculation": ["VASP, r²SCAN single point, 2 runs (2 atoms): 12 s (4×4×4 k-mesh, spin-polarised, light settings) and 13 s (7×7×7 k-mesh) on 4 vCPUs (AMD EPYC).", "The learned potential PET-OMat, finite-difference Hessian to precondition DFT's relaxation (2 atoms): 11 s on 4 vCPUs (AMD EPYC).", "VASP, r²SCAN relaxation (2 atoms, 4×4×4 k-mesh, 3 steps): 25 s on 4 vCPUs (AMD EPYC).", "VASP, r²SCAN single point with band energies (2 atoms, 5×5×5 k-mesh, bands at 49 k-points): 22 s on 4 vCPUs (AMD EPYC).", "Together these used 5.5 vCPU-minutes."]}}